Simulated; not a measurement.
{"formula": "NaClO3", "space_group": "P2_13", "property": "the elastic constants, and the bulk, shear and Young's moduli", "method": {"name": "small strains, starting from the crystal as relaxed in SCAN", "program": "VASP 6.6.1", "run_in": "SCAN", "as_run": ["VASP strained the relaxed crystal, in SCAN."], "in_general": "The cell is strained slightly along each independent direction, its atoms are relaxed, and the elastic constants are read from the stresses, in the ground state's own method and magnetic order. The moduli are Hill's means for a dense polycrystal at 0 K. They say how a perfect crystal gives at first, and nothing of when it yields or breaks. Our DFT code, VASP or ABINIT gives the forces and stresses, and our own scripts fit the constants to them. Outside our DFT code they also relax the atoms, and they correct VASP's stress for its cutoff."}, "notes": ["VASP strained the relaxed crystal, in SCAN."], "values": {"bulk_modulus_in_GPa": 33, "shear_modulus_in_GPa": 17, "Young's_modulus_in_GPa": 44}, "structure": {"cell": {"a": 6.486}, "sites": [["Na", "4a", 0.0703, 0.0703, 0.0703], ["Cl", "4a", 0.4143, 0.4143, 0.4143], ["O", "12b", 0.0007, 0.2003, 0.4068]], "relaxed_in": "SCAN", "starting_structure": "a measured one from the Crystallography Open Database"}, "notes_on_the_results": {"notes": ["Elastic constants in GPa (atoms relaxed under strains of about 1%): C₁₁ = 64.2, C₁₂ = 17.0, C₄₄ = 14.1.", "A polycrystal, by Hill's mean: bulk modulus 32.8 GPa, shear modulus 17.4 GPa, Young's modulus 44.3 GPa, Poisson's ratio 0.27."]}, "run_times": {"this_calculation": ["The learned potential PET-OMat, finite-difference Hessian to precondition DFT's relaxation, 3 runs (20 atoms): 8 to 17 s each on 4 vCPUs (AMD EPYC), summing to 42 s.", "VASP, SCAN relaxation in a fixed cell for the elastic constants, 3 runs (20 atoms, 5×5×5 k-mesh): from 3.7 min (3 steps) to 48 min (18 steps) on 16 vCPUs (AMD EPYC), summing to 81 min.", "Together these used 22 vCPU-hours."]}}